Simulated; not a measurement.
{"formula": "K2YPuO6", "space_group": "Fm-3m", "property": "relaxed structure and formation energy", "method": {"name": "r²SCAN+U (U = 1 eV on Pu)", "program": "dft", "known_error": "On 18 oxides and halides of Np and Pu in our tests, each left out of the fit of its elements' energies, it missed measured formation enthalpies by 0.04 eV per atom on average, but, partly against estimated enthalpies, it put some halides 0.05 to 0.27 too low."}, "notes": ["A learned potential took the relaxation's first steps, and DFT finished it. No distortion of lower symmetry was looked for, except any that an order of spins or orbitals brings, so the crystal may be unstable against one.", "The values with spin–orbit coupling rest on a further run, with no atom moved and the spins started along c. All the others leave it out.", "The hull is built from a list of measured and predicted phases of these elements, in the same method. Most of those were relaxed by a learned potential and then loosely by DFT, which in a few left the potential's cell as it was.", "The energies of the metals with a U, and of O₂, F₂ and Cl₂, each have a shift that is fitted to measured formation enthalpies.", "The density takes Pu's mass number as 244.", "The formation energy is relative to bcc K, hcp Y (ferromagnetic in r²SCAN, unlike the real metal; the moments lower that metal by about 40 meV per Y atom), Pu's fitted energy and O₂'s fitted energy.", "Our list of phases has no other structure of this formula, so none was compared.", "The moments on plutonium are the spins alone, without the orbital moment, which opposes the spin and is usually as large or larger. The real moments on plutonium, and their order, may be quite different, or they may vanish.", "Plutonium has no stable isotope, so this crystal is radioactive.", "Its gap is called direct or indirect in the zone of the magnetic cell, which is twice as large as the crystal's primitive cell and folds its bands.", "The formation energy isn't corrected for spin–orbit coupling.", "In our tests on NpO₂ and PuO₂, the gap in r²SCAN+U was 0.9 to 1.4 eV too narrow (against the measured gaps in McCleskey et al., J. Appl. Phys. 113, 013515, 2013).", "With spin–orbit coupling a gap in r²SCAN+U is usually too narrow, so it needn't be nearer the real one than the gap without.", "r²SCAN+U can choose the wrong magnetic order, or give one to a crystal that really has none."], "caution": "Some of these results are doubtful; see the notes after them.", "structure": {"cell": {"a": 8.486}, "sites": [["K", "8c", 0.25, 0.25, 0.25], ["Y", "4a", 0, 0, 0], ["Pu", "4b", 0.5, 0.5, 0.5], ["O", "24e", 0.2642, 0, 0]], "relaxed_in": "r²SCAN+U (U = 1 eV on Pu)", "before_relaxation": {"source": "a calculated one from the Alexandria database", "space_group": "Fm-3m", "cell": {"a": 8.585}, "sites": [["K", "8c", 0.25, 0.25, 0.25], ["Y", "4a", 0, 0, 0], ["Pu", "4b", 0.5, 0.5, 0.5], ["O", "24e", 0.2644, 0, 0]]}}, "values": {"formation_energy_eV_per_atom": -2.721, "energy_above_hull_meV_per_atom": 0, "band_gap_eV": 2.2, "gap_is_direct": false, "least_direct_gap_eV": 2.22, "density_g_per_cm3": 5.51, "volume_Å3_per_atom": 15.28, "magnetic_order": "antiferromagnetic", "kind_of_order_is_decided_in_this_method": true, "net_moment_μB_per_formula_unit": 0.0, "band_gap_with_spin_orbit_eV": 1.83, "dimensions_of_bonding": 3, "is_polar": false, "nearest_neighbours_Å": {"Pu–O": 2.0, "Y–O": 2.24, "K–O": 3.0}, "neighbours": {"K": "12 O at 3.00 Å [KO₁₂ cuboctahedron]", "Y": "6 O at 2.24 Å [YO₆ octahedron]", "Pu": "6 O at 2.00 Å [PuO₆ octahedron]", "O": "1 Pu at 2.00 Å, 1 Y at 2.24 Å and 4 K at 3.00 Å"}, "shortest_distances_of_other_pairs_Å": {"K–Y": 3.67, "K–Pu": 3.67}, "lowest_mixture_of_other_formulas": [{"formula": "K2PuO4", "space_group": "I4/mmm", "share_of_atoms": 0.583, "formation_energy_eV_per_atom": -2.456, "structure_is_from": "the Materials Project"}, {"formula": "Y6PuO12", "space_group": "R-3", "share_of_atoms": 0.317, "formation_energy_eV_per_atom": -3.74, "structure_is_by_analogy": true}, {"formula": "KO2", "space_group": "Immm", "share_of_atoms": 0.1, "formation_energy_eV_per_atom": -1.043, "structure_is_by_analogy": true}], "energy_above_that_mixture_meV_per_atom": 0}, "notes_on_the_results": {"notes": ["Through its 6 O, Y shares corners with 6 Pu. Through its 6 O, Pu shares corners with 6 Y. That count leaves out K.", "The relaxed crystal is itself among the listed phases, one from Alexandria.", "Occupations of the f shells' natural orbitals, out of 1 for each spin, with U = 1 eV on Pu: Pu, majority 0.99, 0.50 × 3, 0.23 × 3 and minority 0.35 × 3, 0.21, 0.20 × 2, 0.00. These 5f orbitals are found without spin–orbit coupling, which would mix them, so the real states are combinations of them.", "The electrons with a U may settle in several states, and this is the lowest that a search found in this cell."]}, "run_times": {"relaxation_and_ground_state": ["The learned potential PET-OMat, first guess at the structure, which DFT may not use (10 atoms): 7 s on 4 vCPUs (AMD EPYC).", "r²SCAN+U single point, 10 runs: from 7 s (10 atoms, 4×4×4 k-mesh, light settings) to 41 s (10 atoms, 4×4×4 k-mesh, spin-polarised) on 4 vCPUs (Intel Xeon), summing to 3.6 min.", "r²SCAN+U single point (20 atoms, 108 k-points, spin-polarised): 33 s on 16 vCPUs (Intel Xeon).", "r²SCAN+U search for the lowest filling of the orbitals, 2 runs (16 k-points, spin-polarised, light settings): 18 s (20 atoms) and 28 s (10 atoms) on 4 vCPUs (Intel Xeon).", "r²SCAN+U relaxation (10 atoms, 4×4×4 k-mesh, spin-polarised, 4 steps): 34 s on 4 vCPUs (Intel Xeon).", "r²SCAN+U single point with band energies, 2 runs (20 atoms, 108 k-points, bands at 39 k-points, spin-polarised): 36 to 45 s each on 16 vCPUs (Intel Xeon).", "r²SCAN+U single point with band energies (20 atoms, 25 k-points, bands at 9 k-points, spin-polarised): 62 s on 4 vCPUs (Intel Xeon).", "r²SCAN+U+SOC single point with band energies, 2 runs (20 atoms, 25 k-points): 37 s (bands at 9 k-points) and 15 min (with a search for the band edges over many further k-points) on 16 vCPUs.", "Together these used 5.1 vCPU-hours."]}}